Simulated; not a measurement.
{"series": "The P–Rh system: Hall coefficients", "what_changes": "the structure, and the share of Rh where the formulas differ", "about": "These values are gathered from the members' own records, and the series may have further members that aren't given here. A pair of members is compared in the methods that have both. The methods disagree on it if two put it in opposite orders, each by more than any stated margin, and it's otherwise too close to tell if one is within that margin. Signs are counted likewise. A percentage is null where the mean size is within the margin. Agreement between methods doesn't show that they're right.", "quantities": [{"quantity": "the mean weak-field Hall coefficient at 295 K, for equal mean free paths, in 1e-10 m³/C", "methods_and_checks": ["Plane-wave PAW DFT, on perfect crystals at zero pressure, some of which may really be disordered, or stable only at another pressure or temperature. The main method is r²SCAN. Every method takes the main one's 0 K lattice. The transport is semiclassical, and the scattering isn't calculated: all states are assumed to have equal paths. The mean is a third of the Hall tensor's trace, and is negative for electrons. Our Hall coefficients missed their lab check, which was fixed beforehand for equal paths. In 15 nonmagnetic compounds at room temperature, two of them silicides and none an aluminide, the main method's differed from the measured ones by a median 59%, with one sign wrong, and 5 of 14 elements' signs were wrong too. For equal times the compounds' differed by 57%, with no sign wrong. With the phonons' own scattering they differed by 39%, with no sign wrong, in the 14 that gave a value. Most of the measurements are of films or were read off figures, and three doubtful ones were left out. Other studies of three of our worst misses, which we looked for only afterwards, differ from those used by up to tenfold and lie nearer to ours, so these figures may overstate our errors up to twofold."], "members": [{"member": "RhP3 (Im-3)", "note": "In r²SCAN, PBEsol, LAK, HSE06 and r²SCAN with spin–orbit coupling its Fermi surface is small, so a slight shift of its bands or slight doping could change these values greatly. The mean Hall coefficient's sign depends on the scattering: r²SCAN's for equal paths is the opposite of that for equal times, and so may be wrong. In r²SCAN its bands' parts of the mean Hall coefficient for equal paths nearly cancel, so unequal scattering could change even its sign. In LAK the Hall tensor's terms change sharply with energy, which our row of energies may not resolve, so at 295 K it may be 10% off or more.", "r²SCAN": -69.6, "PBEsol": -54.2, "LAK": -43.7, "HSE06": 330.0, "r²SCAN with spin–orbit coupling": -72.0}, {"member": "Rh3P2 (P-4m2)", "note": "Its lattice has imaginary harmonic phonons at 295 K in r²SCAN, of up to 6.6i meV. Whether the real crystal keeps this structure wasn't calculated.", "r²SCAN": 0.777, "PBEsol": 0.812, "LAK": 0.775, "HSE06": 0.42, "r²SCAN with spin–orbit coupling": 0.712}, {"member": "Rh2P (Fm-3m)", "r²SCAN": 2.45, "PBEsol": 2.45, "LAK": 2.46, "HSE06": 2.46, "r²SCAN with spin–orbit coupling": 2.46}], "agreement": {"margin": 0.05, "all methods": {"on_each_member's_sign": {"agree": 2, "disagree": 1}, "on_each_pair's_order": {"agree": 1, "disagree": 2}}, "PBEsol against r²SCAN": {"on_each_member's_sign": {"agree": 3, "disagree": 0}, "on_each_pair's_order": {"agree": 3, "disagree": 0}, "mean_difference": 5.14, "mean_absolute_difference_as_percent_of_the_mean_size": 21.2, "mean_absolute_difference_in_changes_between_members_as_percent_of_their_mean_size": 21.4}, "LAK against r²SCAN": {"on_each_member's_sign": {"agree": 3, "disagree": 0}, "on_each_pair's_order": {"agree": 3, "disagree": 0}, "mean_difference": 8.64, "mean_absolute_difference_as_percent_of_the_mean_size": 35.6, "mean_absolute_difference_in_changes_between_members_as_percent_of_their_mean_size": 36.0}, "HSE06 against r²SCAN": {"on_each_member's_sign": {"agree": 2, "disagree": 1}, "on_each_pair's_order": {"agree": 1, "disagree": 2}, "mean_difference": 133.0, "mean_absolute_difference_as_percent_of_the_mean_size": 549.2, "mean_absolute_difference_in_changes_between_members_as_percent_of_their_mean_size": 555.1}, "r²SCAN with spin–orbit coupling against r²SCAN": {"on_each_member's_sign": {"agree": 3, "disagree": 0}, "on_each_pair's_order": {"agree": 3, "disagree": 0}, "mean_difference": -0.818, "mean_absolute_difference_as_percent_of_the_mean_size": 3.4, "mean_absolute_difference_in_changes_between_members_as_percent_of_their_mean_size": 3.3}}}, {"quantity": "the mean weak-field Hall coefficient at 295 K, for equal relaxation times, in 1e-10 m³/C", "methods_and_checks": ["Plane-wave PAW DFT, on perfect crystals at zero pressure, some of which may really be disordered, or stable only at another pressure or temperature. The main method is r²SCAN. Every method takes the main one's 0 K lattice. The transport is semiclassical, and the scattering isn't calculated: all states are assumed to have equal times. The mean is a third of the Hall tensor's trace, and is negative for electrons. Our Hall coefficients missed their lab check, which was fixed beforehand for equal paths. In 15 nonmagnetic compounds at room temperature, two of them silicides and none an aluminide, the main method's differed from the measured ones by a median 59%, with one sign wrong, and 5 of 14 elements' signs were wrong too. For equal times the compounds' differed by 57%, with no sign wrong. With the phonons' own scattering they differed by 39%, with no sign wrong, in the 14 that gave a value. Most of the measurements are of films or were read off figures, and three doubtful ones were left out. Other studies of three of our worst misses, which we looked for only afterwards, differ from those used by up to tenfold and lie nearer to ours, so these figures may overstate our errors up to twofold."], "members": [{"member": "RhP3 (Im-3)", "note": "In r²SCAN, PBEsol, LAK, HSE06 and r²SCAN with spin–orbit coupling its Fermi surface is small, so a slight shift of its bands or slight doping could change these values greatly. The mean Hall coefficient's sign depends on the scattering: r²SCAN's for equal paths is the opposite of that for equal times, and so may be wrong. In r²SCAN its bands' parts of the mean Hall coefficient for equal paths nearly cancel, so unequal scattering could change even its sign. In LAK the Hall tensor's terms change sharply with energy, which our row of energies may not resolve, so at 295 K it may be 10% off or more.", "r²SCAN": 382.0, "PBEsol": 199.0, "LAK": 813.0, "HSE06": 2390.0, "r²SCAN with spin–orbit coupling": 390.0}, {"member": "Rh3P2 (P-4m2)", "note": "Its lattice has imaginary harmonic phonons at 295 K in r²SCAN, of up to 6.6i meV. Whether the real crystal keeps this structure wasn't calculated.", "r²SCAN": 0.07, "PBEsol": -0.201, "LAK": 0.296, "HSE06": 0.287, "r²SCAN with spin–orbit coupling": 0.093}, {"member": "Rh2P (Fm-3m)", "r²SCAN": 1.9, "PBEsol": 1.93, "LAK": 1.89, "HSE06": 1.99, "r²SCAN with spin–orbit coupling": 1.91}], "agreement": {"margin": 0.05, "all methods": {"on_each_member's_sign": {"agree": 2, "disagree": 1}, "on_each_pair's_order": {"agree": 3, "disagree": 0}}, "PBEsol against r²SCAN": {"on_each_member's_sign": {"agree": 2, "disagree": 1}, "on_each_pair's_order": {"agree": 3, "disagree": 0}, "mean_difference": -61.1, "mean_absolute_difference_as_percent_of_the_mean_size": 47.7, "mean_absolute_difference_in_changes_between_members_as_percent_of_their_mean_size": 47.9}, "LAK against r²SCAN": {"on_each_member's_sign": {"agree": 3, "disagree": 0}, "on_each_pair's_order": {"agree": 3, "disagree": 0}, "mean_difference": 144.0, "mean_absolute_difference_as_percent_of_the_mean_size": 112.3, "mean_absolute_difference_in_changes_between_members_as_percent_of_their_mean_size": 112.9}, "HSE06 against r²SCAN": {"on_each_member's_sign": {"agree": 3, "disagree": 0}, "on_each_pair's_order": {"agree": 3, "disagree": 0}, "mean_difference": 669.0, "mean_absolute_difference_as_percent_of_the_mean_size": 523.0, "mean_absolute_difference_in_changes_between_members_as_percent_of_their_mean_size": 525.7}, "r²SCAN with spin–orbit coupling against r²SCAN": {"on_each_member's_sign": {"agree": 3, "disagree": 0}, "on_each_pair's_order": {"agree": 3, "disagree": 0}, "mean_difference": 2.68, "mean_absolute_difference_as_percent_of_the_mean_size": 2.1, "mean_absolute_difference_in_changes_between_members_as_percent_of_their_mean_size": 2.1}}}, {"quantity": "the transverse magnetoresistance at 295 K, in 10 T and for a path of 10 nm, in %", "methods_and_checks": ["Plane-wave PAW DFT, on perfect crystals at zero pressure, some of which may really be disordered, or stable only at another pressure or temperature. The main method is r²SCAN. Every method takes the main one's 0 K lattice. The transport is semiclassical, and the scattering isn't calculated: all states are assumed to have equal paths. It's a mean over three axes at right angles, and has no lab check."], "members": [{"member": "RhP3 (Im-3)", "note": "In r²SCAN, PBEsol, LAK, HSE06 and r²SCAN with spin–orbit coupling its Fermi surface is small, so a slight shift of its bands or slight doping could change these values greatly.", "r²SCAN": 2.5, "PBEsol": 2.7, "LAK": 2.9, "HSE06": 3.9, "r²SCAN with spin–orbit coupling": 2.5}, {"member": "Rh3P2 (P-4m2)", "note": "Its lattice has imaginary harmonic phonons at 295 K in r²SCAN, of up to 6.6i meV. Whether the real crystal keeps this structure wasn't calculated.", "r²SCAN": 0.58, "PBEsol": 0.61, "LAK": 0.56, "HSE06": 0.49, "r²SCAN with spin–orbit coupling": 0.58}, {"member": "Rh2P (Fm-3m)", "r²SCAN": 0.28, "PBEsol": 0.28, "LAK": 0.27, "HSE06": 0.27, "r²SCAN with spin–orbit coupling": 0.26}], "agreement": {"margin": 0.01, "all methods": {"on_each_member's_sign": {"agree": 3, "disagree": 0}, "on_each_pair's_order": {"agree": 3, "disagree": 0}}, "PBEsol against r²SCAN": {"on_each_member's_sign": {"agree": 3, "disagree": 0}, "on_each_pair's_order": {"agree": 3, "disagree": 0}, "mean_difference": 0.0767, "mean_absolute_difference_as_percent_of_the_mean_size": 6.8, "mean_absolute_difference_in_changes_between_members_as_percent_of_their_mean_size": 9.0}, "LAK against r²SCAN": {"on_each_member's_sign": {"agree": 3, "disagree": 0}, "on_each_pair's_order": {"agree": 3, "disagree": 0}, "mean_difference": 0.123, "mean_absolute_difference_as_percent_of_the_mean_size": 12.8, "mean_absolute_difference_in_changes_between_members_as_percent_of_their_mean_size": 18.9}, "HSE06 against r²SCAN": {"on_each_member's_sign": {"agree": 3, "disagree": 0}, "on_each_pair's_order": {"agree": 3, "disagree": 0}, "mean_difference": 0.433, "mean_absolute_difference_as_percent_of_the_mean_size": 44.6, "mean_absolute_difference_in_changes_between_members_as_percent_of_their_mean_size": 67.1}, "r²SCAN with spin–orbit coupling against r²SCAN": {"on_each_member's_sign": {"agree": 3, "disagree": 0}, "on_each_pair's_order": {"agree": 3, "disagree": 0}, "mean_difference": -0.00667, "mean_absolute_difference_as_percent_of_the_mean_size": 0.6, "mean_absolute_difference_in_changes_between_members_as_percent_of_their_mean_size": 0.9}}}]}